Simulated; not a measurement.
{"subject": "Diffusion of one Cu adatom on Rh(100)", "series": ["Adatoms on Rh(100), in which the adatom changes", "Cu adatoms on metals' fcc (100) faces, in which the substrate's metal changes"], "substrate": "The cell has Rh₈₀ and one adatom, in 10.71 × 10.71 Å at 90°, and is 23.1 Å high. It was cut from the fcc crystal (a = 3.788 Å in r²SCAN+rVV10), with close-packed rows along x, and its lowest 32 atoms are held. The clean slab was relaxed in each semilocal method, also from one random shake, which found nothing lower by over 0.02 eV. No other reconstruction was tried, whatever the real face does.", "method": {"r²SCAN+rVV10": "Plane-wave PAW in the DFT code, with a cutoff of 450 eV (the middle of a smooth one), 3 × 3 k-points centred on Γ, Gaussian smearing of 0.15 eV extrapolated to zero, and a dipole correction. Sites and saddles were run without spin, unless a test of each found a lower magnetic state. Each site and saddle is converged to 0.03 eV/Å on DFT's own forces, and each saddle's DFT curvature along its path is negative or nearly zero, unless a doubt says otherwise. Forces had an SCF tolerance of 1e-6 eV an atom, which is looser than the default. Each energy had the default, and the program's search for lower electronic states.", "PBEsol": "Converged in the same way at its own lattice constant (-0.2%), with a cutoff of 420 eV. Its points began at r²SCAN+rVV10's, and it had no search of its own for other sites or paths.", "RPBE": "Converged in the same way at its own lattice constant (+1.7%), with a cutoff of 420 eV. Its points began at r²SCAN+rVV10's, and it had no search of its own for other sites or paths.", "search": "The learned potential PET-MAD-S v1.6.0 and then PET-OMat-S v1.0.0, corrected to this case's 11 r²SCAN+rVV10 points, proposed the structures. From 5 unlike places it found 1 site and traced 1 path between sites, and 2 exchanges with one surface atom, of which DFT followed the lowest if it came within about 0.6 eV of the hops. Every energy here is DFT's, but which sites a saddle joins, and the stability of each point in other directions, rest on that corrected potential. An exchange that DFT didn't follow can still end far below the adatom's lowest site.", "left_out": "The energies have no zero-point or thermal part, and no spin–orbit coupling. The cell is neutral, and the surface has no defects but those named."}, "known_errors": ["Against 87 measured barriers on flat faces, mostly of metals, r²SCAN+rVV10's median error is 26% (0.08 eV), more often too high than too low, which misses our mark of 20%. Between cases that share an adatom or a substrate and differ by over 0.1 eV, it has the right order in 169 of 186 pairs, with a mean error of 47% of the mean difference. The measurements have errors too, and those of different laboratories sometimes differ severalfold. On the 67 that all three have, the median errors are 25% in r²SCAN+rVV10, 26% in PBEsol and 19% in RPBE.", "Against 26 measured adsorption energies of metal atoms, nearly all on metals, r²SCAN+rVV10's median error is 26% (0.53 eV; always guessing the measured median gives 15%), and it binds too strongly in 21. That misses our mark of 10%.", "A harder search from other starts, begun on another potential, was made for 24 random cases of this sort. It changed none of 31 barriers by over 0.03 eV, and 2 more had a value in only one of the searches. Rearranged structures are only met by chance, and it met one over 0.1 eV below the usual search's lowest in 1 of those cases. In one its lowest site was 1.6 eV (20%) higher.", "In 15 random cases on flat metals, two more layers with a finer k-mesh and more vacuum changed barriers by a mean of 0.01 eV (2% of their mean size) and at most 0.03 eV, and adsorption energies by a mean of 0.04 eV (1% or less of their mean size) and at most 0.14 eV. In 1 case the larger cell gave no barrier. In one more the two cells' lowest sites were unlike structures, 2.8 eV apart.", "In 11 random cases on flat metals, a wider cell changed barriers by a mean of 0.01 eV (3% of their mean size) and at most 0.07 eV, and adsorption energies by a mean of 0.04 eV (1% of their mean size) and at most 0.11 eV. In one more the two cells' lowest sites were unlike structures, 1.1 eV apart."], "meanings": "An adsorption energy is from the clean slab and the free atom, and is negative where the atom binds. A barrier for hopping is the highest saddle on the lowest route that was found from the adatom's lowest site to a copy of it, less that site's energy. A structure counts as rearranged, and not as a site, if an atom of the slab has left its place, or if the adatom lies over 2 Å below where it would touch the slab from above (by covalent radii).", "doubts": ["Some of these results are doubtful; see the notes after them."], "energies_eV": {"barrier for hopping, in the easiest direction": {"r²SCAN+rVV10": 0.656, "PBEsol": 0.675, "RPBE": 0.534}, "adsorption energy": {"r²SCAN+rVV10": -3.979, "PBEsol": -3.922, "RPBE": -2.991}}, "agreement_between_methods": ["The barrier for hopping spans 0.141 eV among these 3 methods, or 23% of their mean size.", "The adsorption energy spans 0.988 eV among these 3 methods, or 27% of their mean size.", "They agree on the sign of each energy that more than one of them gives."], "rates_per_second": {"about": "At 25, 100, 250 and 400 °C, for crossing one copy of that saddle from the site that its barrier counts from, by transition-state theory with no tunnelling or recrossing. Every method takes r²SCAN+rVV10's prefactors, which treat the adatom alone, on a held slab, as a quantum harmonic oscillator. The prefactors haven't been checked against measurements, and an error of 0.1 eV in a barrier changes a rate 49-fold at 25 °C and 5.6-fold at 400 °C.", "hopping, in the easiest direction": {"prefactor": "3.4e12, 3.4e12, 3.4e12, 3.4e12 (from vibrations of 3.7, 3.7 and 5.3 THz at the site, and 3.7 and 5.9 THz across the saddle)", "r²SCAN+rVV10": "2.8e1, 4.7e3, 1.6e6, 4.1e7", "PBEsol": "1.3e1, 2.6e3, 1.1e6, 3.0e7", "RPBE": "3.2e3, 2.1e5, 2.4e7, 3.4e8", "fastest_over_slowest": "2.4e2, 80, 23, 11"}}, "routes_in_r²SCAN+rVV10": {"barrier for hopping, in the easiest direction": "Routes of this height span the whole plane. On the corrected potential one of them has 1 move, of 2.7 Å, and advances by (0.0, 2.7) Å."}, "sites_and_saddles_in_r²SCAN+rVV10": {"lowest site": {"place": "a fourfold hollow", "nearest_neighbours_A": "4 Rh at 2.51", "height_over_the_clean_slab's_outermost_atom_A": 1.62, "most_displaced_atom_of_the_slab": "Rh, by 0.03 Å", "adatom's_Bader_charge_e": 0.16, "adatom's_Hirshfeld_moment_muB": 0.0, "change_in_the_work_function_eV": -0.18, "atoms_around_the_adatom_A": "Cu 0.00 0.00 0.00; Rh -1.36 1.36 -1.61; Rh -1.36 -1.36 -1.61; Rh 1.36 1.36 -1.61; Rh 1.36 -1.36 -1.61; Rh 0.00 0.00 -3.42"}, "saddle of the hop": {"energy_over_the_lowest_site_eV": 0.656, "place": "a bridge", "nearest_neighbours_A": "2 Rh at 2.38", "height_over_the_clean_slab's_outermost_atom_A": 1.92, "most_displaced_atom_of_the_slab": "Rh, by 0.06 Å", "adatom's_Bader_charge_e": 0.17, "adatom's_Hirshfeld_moment_muB": 0.0, "change_in_the_work_function_eV": -0.33, "adatom's_rough_share_of_the_motion_along_the_path": 0.98, "atoms_around_the_adatom_A": "Cu 0.00 0.00 0.00; Rh -1.39 0.00 -1.93; Rh 1.39 0.00 -1.93; Rh -1.35 -2.67 -1.91; Rh -1.35 2.67 -1.91; Rh 1.35 2.67 -1.91; Rh 1.35 -2.67 -1.91; Rh 0.00 -1.34 -3.72; Rh 0.00 1.34 -3.72"}}, "clean_surface": {"work_function_eV": {"r²SCAN+rVV10": 5.21, "PBEsol": 5.24, "RPBE": 4.9}, "top_layer's_d_band_centre_from_the_Fermi_level_eV": {"r²SCAN+rVV10": {"Rh": -1.83}}}, "free_atom": {"moment_muB": {"r²SCAN+rVV10": 1.0, "PBEsol": 1.0, "RPBE": 1.0}}, "notes_on_the_results": {"doubts": ["For the lowest site, saddle of the hop and clean slab, the program warned in r²SCAN+rVV10 that it couldn't rule out a lower magnetic state."]}, "run_times": ["r²SCAN+rVV10 relaxation of a bulk metal in the DFT code (1 atoms): 9 s on 8 vCPUs (AMD EPYC).", "r²SCAN+rVV10 relaxation of a clean slab (80 atoms): 1,579 s on 16 vCPUs (AMD EPYC).", "search for sites and paths on the learned potential PET-MAD-S v1.6.0 (81 atoms): 114 s on 8 vCPUs (Intel Xeon).", "r²SCAN+rVV10 single points that steer the search in the DFT code, 2 runs (81 atoms): 126 to 826 s each on 16 vCPUs (Intel Xeon).", "search for sites and paths on the learned potential PET-OMat-S v1.0.0, corrected to the DFT points so far, 2 runs (81 atoms): 137 to 155 s each on 8 vCPUs (AMD EPYC).", "r²SCAN+rVV10 points that settle a minimum, and its search for lower states, in the DFT code (81 atoms): 2,559 s on 16 vCPUs (AMD EPYC).", "r²SCAN+rVV10 points that settle a saddle, and its search for lower states, in the DFT code (81 atoms): 1,830 s on 16 vCPUs (AMD EPYC).", "r²SCAN+rVV10 single point of a clean slab, with the search for lower states, in the DFT code (80 atoms): 1,683 s on 16 vCPUs (AMD EPYC).", "r²SCAN+rVV10 states of a free atom in the DFT code (1 atoms): 31 s on 8 vCPUs (AMD EPYC).", "r²SCAN+rVV10 single points for the adatom's vibrations in the DFT code, 2 runs (81 atoms): 248 to 262 s each on 16 vCPUs (AMD EPYC).", "PBEsol relaxation of a bulk metal in the DFT code (1 atoms): 8 s on 8 vCPUs (AMD EPYC).", "PBEsol relaxation of a clean slab, 2 runs (80 atoms): 23 to 301 s each on 16 vCPUs (AMD EPYC).", "PBEsol single point of a clean slab, with the search for lower states, in the DFT code (80 atoms): 259 s on 16 vCPUs (AMD EPYC).", "PBEsol states of a free atom in the DFT code (1 atoms): 11 s on 8 vCPUs (AMD EPYC).", "PBEsol points that settle a minimum, and its search for lower states, in the DFT code (81 atoms): 264 s on 16 vCPUs (AMD EPYC).", "PBEsol points that settle a saddle, and its search for lower states, in the DFT code (81 atoms): 320 s on 16 vCPUs (AMD EPYC).", "RPBE relaxation of a bulk metal in the DFT code (1 atoms): 8 s on 8 vCPUs (AMD EPYC).", "RPBE relaxation of a clean slab, 2 runs (80 atoms): 21 to 274 s each on 16 vCPUs (AMD EPYC).", "RPBE single point of a clean slab, with the search for lower states, in the DFT code (80 atoms): 300 s on 16 vCPUs (AMD EPYC).", "RPBE states of a free atom in the DFT code (1 atoms): 11 s on 8 vCPUs (AMD EPYC).", "RPBE points that settle a minimum, and its search for lower states, in the DFT code (81 atoms): 375 s on 16 vCPUs (AMD EPYC).", "RPBE points that settle a saddle, and its search for lower states, in the DFT code (81 atoms): 398 s on 16 vCPUs (AMD EPYC)."]}